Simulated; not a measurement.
{"formula": "Sc5NbN6", "space_group": "C2/m", "property": "optical response and colour of a metal", "method": {"name": "r²SCAN", "program": "dft", "known_error": "In our tests on 21 metals, its reflectance near 633 nm missed the measured one by 4 percentage points in the median, but by 19 to 28 in copper, TiN and AuAl₂, and in an earlier test by 38 in VN."}, "notes": ["The spectrum is that of independent particles, without local fields or spin–orbit coupling. The free electrons' damping isn't calculated, but taken as 0.1 eV. The transitions between bands are smeared by 0.1 eV, and their lifetimes, which would smooth peaks and dips, are left out.", "A reflectance is a flat surface's at normal incidence, and the colour is that of its mirror reflection in daylight. They and ε are means over polarisations. The film is free-standing and has that mean ε, and the sunlight is AM1.5G. The sphere is far smaller than the wavelength, and a value for a range is a mean over photon energy. The dip is the lowest clear local minimum from 390 to 750 nm, and its place is only rough.", "The lowest plasmon is taken as the first energy at which ε₁ rises through zero with an ε₂ under 2, or under 5 if that zero is sharp. The strongest peak of energy loss can lie far higher."], "values": {"unscreened_plasma_energy_of_free_electrons_eV": 4.9, "least_unscreened_plasma_energy_over_polarisations_eV": 4.79, "polarisation_of_plasmon_and_onset": "none, as they are those of the mean ε", "lowest_plasmon_eV": 1.84, "interband_onset_eV": null, "width_of_clear_window_above_plasmon_eV": 0.0, "reflectance_percent": {"450 nm": 21, "550 nm": 12, "633 nm": 10, "650 nm": 13}, "permittivity_at_633_nm": {"ε1": 1.1, "ε2": 1.8}, "dip_in_reflectance": {"wavelength_nm": 600, "reflectance_percent": 9}, "interband_ε2": {"0.5 eV": 9.7, "0.75 eV": 3.0, "1 eV": 3.4, "1.25 eV": 2.4, "1.5 eV": 1.8, "2 eV": 1.5, "3 eV": 3.4, "5 eV": 6.3}, "colour_CIELAB": {"L*": 43, "a*": -4, "b*": -17, "C*": 17}, "sunlight_absorbed_by_an_opaque_piece_percent": 51, "daylight_through_a_10_nm_film_percent": 80, "width_of_hyperbolic_range_eV": 0.0, "absorption_of_a_small_sphere_in_water_um2_per_um3": {"400 to 700 nm": 12, "700 to 1350 nm": 27}, "mean_interband_ε2_from_800_to_2500_nm": 3.3}, "structure": {"cell": {"a": 5.471, "b": 9.471, "c": 5.47, "beta": 109.46}, "sites": [["Sc", "2a", 0, 0, 0], ["Sc", "4g", 0, 0.3324, 0], ["Sc", "4h", 0, 0.1667, 0.5], ["Nb", "2d", 0, 0.5, 0.5], ["N", "4i", 0.256, 0, 0.7459], ["N", "8j", 0.2451, 0.3368, 0.7452]], "relaxed_in": "r²SCAN", "starting_structure": "a calculated one from the Alexandria database"}, "ground_state": {"method": "r²SCAN", "program": "dft", "energy_above_hull_meV_per_atom": 23, "magnetic_order": "none"}, "notes_on_the_results": {"notes": ["The free electrons' plasma energy is 4.90 eV (5.0 at 50° from c, 4.9 at 31° from a and 4.8 along b). With the transitions between bands, the lowest plasmon lies at 1.84 eV, where the mean ε₁ rises through zero and ε₂, with the free electrons' part, is 1.9.", "The mean ε₂ of the transitions between bands is already over 1 at 0.3 eV, the lowest energy that is looked at, so no onset is given. It is over 1 at the plasmon, so no clear window, in which it would stay under 1, opens there.", "At 633 nm, depending on the polarisation, the reflectance runs from 7 to 13%, a contrast of 6 points.", "Between 0.5 and 5 eV, a small sphere of it in water absorbs with its most prominent peak at 1.59 eV, where its cross-section for each volume is 86 μm² per μm³ and ε is −3.5 + 1.2i for the polarisation that absorbs most. The sphere's plasmon needs ε₁ near −3.5 and a small ε₂.", "From 1.78 eV to 1.86 eV, ε₁ is negative for one polarisation and positive for another. But to count as hyperbolic it has to be larger in size than ε₂ in both, and no such range is 0.05 eV wide. Within that stretch it comes nearest at 1.83 eV, where ε is −0.41 + 1.4i at 33° from a and 0.55 + 2.2i at 14° from c."]}, "run_times": {"this_property": ["r²SCAN single point with independent-particle optics (12 atoms, 8×8×8 k-mesh, 126 bands, k·p interpolation between the k-points): 47 s on 16 vCPUs (AMD EPYC)."]}}